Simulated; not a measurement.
{"material": "Fm-3m TaC(100) on Pm-3m CuAu₃(100)", "family": "joints between two conductors", "design": {"substrate": "CuAu3", "film": "TaC", "fit": 1}, "method": "One abrupt interface between two stoichiometric slabs in vacuum, at 0 K, with the film strained to the substrate. Indices are on the axes of each space group's standard setting. Each crystal was relaxed beforehand in r²SCAN+rVV10 in VASP. The learned potential PET-MAD ranked its faces and endings, and with D3 chose the arrangement, and but for magnetic metals and some other magnets set the film's thinning and inner displacements and each slab's far face, which DFT holds as they are. r²SCAN+rVV10 in our DFT code (PAW, 480 eV, dipole correction) relaxed up to 6 Å on each side of the interface, and the same atoms of each slab alone, for up to three pairs of endings. The values are those of the pair with the highest work of separation less the cost of its two cuts, which is the potential's less what the bare slabs gain in DFT.", "check_against_measurements": {"summary": "The works were compared with published values for 30 pairs. The 6 pairs of solid elements, whose values rest on estimated surface energies, were 0.27 J/m² off (root mean square), but the 24 of a metal on a carbide, nitride or boride, mostly measured as liquid drops and then raised by 28% (the median by which the solid metals' calculated surface energies exceed their liquids' measured surface tensions), were 1.3 J/m² too high on average, and their differences hardly beat predicting none (1.15 against 1.26 J/m²). The work functions of 41 faces, nearly all of elements, were 0.31 eV off, and 0.11 eV too low on average. Works between other compounds, and the distance, are unchecked. About a fifth of the library was added after this comparison: most of its magnets, ordered alloys and semimetals, every crystal of over 24 atoms, and those with Pr, Nd or a noble gas.", "properties": {"work of separation": {"bar": "missed, with an error in a change of 1.18 J/m², against a bar of 0.45 and 1.44 for predicting no change", "least_change_taken_as_resolved": "1.45 J/m²"}, "contact potential": {"bar": "missed, with an error in a change of 0.41 eV, against a bar of 0.30 and 0.82 for predicting no change", "least_change_taken_as_resolved": "0.45 eV"}}}, "warnings": ["Nothing tests how far the two crystals would react in time, or whether this interface could be grown. Other faces, endings or oxygen contents can give very different values."], "substrate": {"formula": "CuAu3", "space_group": "Pm-3m", "lattice_lengths_A": [3.999, 3.999, 3.999], "face": "(100)", "cells_in_the_ending": 1, "outer_planes_before_relaxing": "CuAu, Au₂ at 2.0 Å", "on_the_relaxed_bare_face": "each element's outermost atom lies at a depth of 0.0 Å for Au and 0.2 Å for Cu", "bare_work_function_eV": 4.95}, "film": {"formula": "TaC", "space_group": "Fm-3m", "lattice_lengths_A": [4.455, 4.455, 4.455], "face": "(100)", "cells_in_the_ending": 1, "outer_planes_before_relaxing": "TaC, TaC at 2.2 Å", "on_the_relaxed_bare_face": "each element's outermost atom lies at a depth of 0.0 Å for C and 0.2 Å for Ta", "note": "The lattice lengths are the unstrained crystal's, and the bare levels the strained film's.", "bare_work_function_eV": 3.56}, "fit": "8 cells of TaC(100) on 5 of CuAu₃(100), with [010] along [012], in 80.0 Å² and 156 atoms; the film is strained by +0.4% and +0.4% in the plane and +0.1% along its normal", "values": {"work_of_separation_J_per_m2": 2.22, "shortest_distance_across_A": 2.0, "contact_potential_eV": -1.39}, "standard_errors": {}, "definitions": {"work_of_separation_J_per_m2": "The energy to part the interface into two relaxed slabs, with the film still strained.", "shortest_distance_across_A": "The shortest distance between an atom of the substrate and one of the film.", "contact_potential_eV": "The film's work function less the substrate's, on the bare faces that join."}, "search": ["the learned potential PET-MAD, with D3's dispersion, relaxed 32 placings of 2 pairs of endings, and has a work of separation of 2.29 J/m² for this one", "CuAu₃ ends, before relaxing and in one cell of its face, in CuAu, Au₂ at 2.0 Å", "TaC ends, before relaxing and in one cell of its face, in TaC, TaC at 2.2 Å"], "other_endings": ["in the same DFT with CuAu₃ ending in Au₂, CuAu at 2.0 Å, which ranks 0.41 J/m² behind: contact potential −1.49 eV and work of separation 1.82 J/m², with a bare work function of 5.06 eV for CuAu₃ and C–Au nearest across (its joined cell's furthest atom, of Au, moved 0.33 Å)"], "bonding": "shortest distance across 2.00 Å (C–Cu, the film's atom first); contacts within 1.17 times their covalent radii and 0.7 Å of both atoms' shortest: C–Cu 5.0 per nm² at 2.00 Å, C–Au 5.0 per nm² at 2.17 Å, Ta–Au 1.3 per nm² at 2.68 Å, Ta–Cu 1.3 per nm² at 2.88 Å", "structure": {"cell_A": [[3.999, 7.998, 0.0], [-7.998, 3.999, 0.0], [0.0, 0.0, 38.4]], "symbols": "Au Au Cu Au Au Au Cu Au Au Au Cu Au Au Au Cu Au Au Au Cu Au Au Au Cu Au Au Au Cu Au Au Au Cu Au Au Au Cu Au Au Au Cu Au Au Au Cu Au Au Au Cu Au Au Au Cu Au Au Au Cu Au Au Au Cu Au Ta C Ta C Ta C Ta C Ta C Ta C Ta C Ta C Ta C Ta C Ta C Ta C Ta C Ta C Ta C Ta C Ta C Ta C Ta C Ta C Ta C Ta C Ta C Ta C Ta C Ta C Ta C Ta C Ta C Ta C Ta C Ta C Ta C Ta C Ta C Ta C Ta C Ta C Ta C Ta C Ta C Ta C Ta C Ta C Ta C Ta C Ta C Ta C", "substrate_atoms": 60, "positions_from_the_learned_potential_A": [[-4.0, 6.0, 7.4], [-2.0, 4.0, 7.4], [-4.0, 4.0, 9.34], [-2.0, 6.0, 9.38], [-4.0, 6.0, 11.37], [-2.0, 4.0, 11.37], [-4.0, 4.03, 13.37], [-2.0, 6.01, 13.37], [-4.05, 6.08, 15.36], [-2.08, 3.95, 15.33], [-3.19, 3.71, 17.76], [-1.99, 5.95, 17.17], [-4.0, 9.99, 7.4], [-2.0, 7.99, 7.4], [-4.0, 8.0, 9.34], [-2.0, 9.99, 9.38], [-4.0, 10.0, 11.37], [-2.0, 8.0, 11.37], [-3.97, 8.0, 13.38], [-1.9, 10.01, 13.38], [-3.9, 9.96, 15.27], [-1.94, 8.05, 15.38], [-4.22, 7.17, 17.78], [-1.8, 10.72, 17.64], [0.0, 2.0, 7.4], [-6.0, 4.0, 7.4], [-0.0, 0.0, 9.34], [-6.0, 6.0, 9.38], [0.0, 2.0, 11.37], [-6.0, 4.0, 11.37], [-7.99, 4.0, 13.33], [-6.02, 6.09, 13.37], [-0.1, 2.05, 15.28], [-5.95, 4.1, 15.29], [-4.0, 12.0, 16.96], [-6.73, 6.18, 17.64], [0.0, 6.0, 7.4], [-6.0, 7.99, 7.4], [-0.0, 4.0, 9.34], [2.0, 6.0, 9.38], [0.0, 6.0, 11.37], [-6.0, 8.0, 11.37], [-0.02, 4.01, 13.38], [2.02, 5.9, 13.37], [0.05, 5.94, 15.35], [1.99, 4.01, 15.64], [0.28, 4.8, 17.77], [2.81, 5.76, 17.66], [0.0, 9.99, 7.4], [2.0, 7.99, 7.4], [-0.0, 8.0, 9.34], [-2.0, 2.0, 9.38], [-4.0, 2.0, 11.37], [2.0, 8.0, 11.37], [-0.01, 7.97, 13.38], [-2.09, 1.98, 13.36], [0.01, 9.99, 15.64], [1.97, 7.9, 15.26], [-0.82, 8.2, 17.79], [-2.23, 1.18, 17.66], [-0.99, 7.97, 30.78], [0.01, 9.97, 31.0], [-2.99, 8.97, 28.65], [-0.99, 7.97, 28.72], [-0.99, 7.97, 26.48], [-1.99, 5.97, 26.48], [-2.99, 8.97, 24.25], [-0.99, 7.97, 24.27], [-1.0, 7.96, 22.06], [-2.99, 8.97, 22.02], [-2.99, 8.97, 19.94], [-0.99, 7.97, 19.74], [-2.99, 3.98, 30.78], [-1.99, 5.97, 31.0], [-4.99, 4.97, 28.65], [-2.99, 3.97, 28.72], [-2.99, 3.97, 26.48], [0.01, 9.97, 26.48], [-4.99, 4.97, 24.24], [-2.99, 3.97, 24.27], [-2.99, 3.98, 22.06], [-4.99, 4.97, 22.02], [-4.98, 4.98, 19.93], [-2.99, 3.98, 19.72], [0.01, 4.98, 30.78], [1.01, 6.97, 31.0], [-1.99, 5.97, 28.65], [0.01, 4.97, 28.72], [0.01, 4.97, 26.48], [-0.99, 2.97, 26.48], [-1.99, 5.97, 24.25], [0.01, 4.97, 24.27], [-0.0, 4.98, 22.07], [-1.99, 5.97, 22.01], [-1.99, 5.97, 19.89], [0.01, 4.97, 19.73], [-4.99, 9.97, 30.78], [-3.99, 11.97, 31.0], [1.01, 6.97, 28.65], [-4.99, 9.97, 28.72], [-4.99, 9.97, 26.48], [-5.99, 7.97, 26.48], [1.0, 6.97, 24.25], [-4.99, 9.97, 24.28], [-5.0, 9.97, 22.1], [1.01, 6.97, 22.02], [1.0, 6.97, 19.94], [-4.98, 9.99, 19.81], [2.01, 8.97, 30.78], [-0.99, 2.97, 31.0], [0.01, 9.97, 28.65], [2.01, 8.97, 28.72], [2.01, 8.97, 26.48], [1.01, 6.97, 26.48], [0.0, 9.97, 24.25], [2.0, 8.97, 24.27], [2.0, 8.97, 22.09], [0.01, 9.97, 22.01], [0.01, 9.98, 19.9], [2.02, 8.97, 19.8], [-6.99, 5.98, 30.78], [-5.99, 7.97, 31.0], [-0.99, 2.97, 28.65], [-6.99, 5.97, 28.72], [-6.99, 5.97, 26.48], [-3.99, 11.97, 26.48], [-1.0, 2.98, 24.25], [-6.99, 5.97, 24.27], [-6.99, 5.98, 22.09], [-0.99, 2.97, 22.02], [-0.99, 2.99, 19.94], [-6.99, 5.97, 19.8], [-3.99, 6.97, 30.78], [-2.99, 8.97, 31.0], [-5.99, 7.97, 28.65], [-3.99, 6.97, 28.72], [-3.99, 6.97, 26.48], [-4.99, 4.97, 26.48], [-5.99, 7.97, 24.25], [-3.99, 6.97, 24.27], [-3.98, 6.96, 22.06], [-5.99, 7.97, 22.01], [-5.99, 7.98, 19.9], [-3.98, 6.98, 19.74], [-1.99, 10.97, 30.78], [-4.99, 4.97, 31.0], [-3.99, 11.97, 28.65], [-1.99, 10.97, 28.72], [-1.99, 10.97, 26.48], [-2.99, 8.97, 26.48], [-3.99, 11.97, 24.25], [-1.99, 10.97, 24.27], [-1.99, 10.97, 22.09], [-3.99, 11.97, 22.01], [-3.98, 11.98, 19.91], [-2.0, 10.98, 19.8]], "relaxed_positions_A": [[-4.0, 6.0, 7.4], [-2.0, 4.0, 7.4], [-4.0, 4.0, 9.34], [-2.0, 6.0, 9.38], [-4.0, 6.0, 11.37], [-2.0, 4.0, 11.37], [-4.0, 4.04, 13.39], [-2.0, 6.0, 13.36], [-4.04, 6.09, 15.36], [-2.09, 3.95, 15.35], [-3.14, 3.71, 17.84], [-2.0, 5.98, 17.18], [-4.0, 9.99, 7.4], [-2.0, 7.99, 7.4], [-4.0, 8.0, 9.34], [-2.0, 9.99, 9.38], [-4.0, 10.0, 11.37], [-2.0, 8.0, 11.37], [-3.96, 8.0, 13.39], [-1.9, 10.02, 13.4], [-3.9, 9.94, 15.31], [-1.91, 8.04, 15.36], [-4.26, 7.13, 17.84], [-1.78, 10.81, 17.72], [0.0, 2.0, 7.4], [-6.0, 4.0, 7.4], [-0.0, 0.0, 9.34], [-6.0, 6.0, 9.38], [0.0, 2.0, 11.37], [-6.0, 4.0, 11.37], [-8.0, 4.0, 13.33], [-6.02, 6.09, 13.4], [-0.1, 2.04, 15.32], [-5.95, 4.09, 15.32], [-4.0, 11.99, 16.99], [-6.8, 6.2, 17.72], [0.0, 6.0, 7.4], [-6.0, 7.99, 7.4], [-0.0, 4.0, 9.34], [2.0, 6.0, 9.38], [0.0, 6.0, 11.37], [-6.0, 8.0, 11.37], [-0.04, 3.99, 13.39], [2.03, 5.9, 13.4], [0.05, 5.9, 15.36], [2.0, 3.99, 15.74], [0.28, 4.84, 17.84], [2.83, 5.76, 17.72], [0.0, 9.99, 7.4], [2.0, 7.99, 7.4], [-0.0, 8.0, 9.34], [-2.0, 2.0, 9.38], [-4.0, 2.0, 11.37], [2.0, 8.0, 11.37], [0.0, 7.96, 13.39], [-2.1, 1.97, 13.4], [0.0, 9.99, 15.74], [1.95, 7.9, 15.31], [-0.86, 8.26, 17.84], [-2.23, 1.15, 17.72], [-0.99, 7.98, 30.83], [0.01, 9.98, 31.05], [-2.99, 8.98, 28.69], [-1.0, 7.98, 28.77], [-0.99, 7.98, 26.52], [-1.99, 5.98, 26.52], [-2.99, 8.98, 24.26], [-0.99, 7.99, 24.3], [-1.03, 7.9, 22.09], [-2.99, 8.98, 22.05], [-2.99, 8.97, 19.96], [-0.98, 7.99, 19.82], [-2.99, 3.99, 30.83], [-1.99, 5.98, 31.05], [-4.99, 4.98, 28.69], [-2.99, 3.98, 28.77], [-2.99, 3.98, 26.52], [0.0, 9.98, 26.52], [-4.99, 4.98, 24.26], [-3.0, 3.97, 24.3], [-2.96, 4.06, 22.08], [-4.99, 4.98, 22.05], [-4.98, 4.99, 19.96], [-3.0, 3.97, 19.82], [0.01, 4.99, 30.83], [1.01, 6.98, 31.05], [-1.99, 5.98, 28.69], [0.0, 4.98, 28.77], [0.0, 4.98, 26.52], [-0.99, 2.98, 26.52], [-1.99, 5.98, 24.27], [0.02, 4.97, 24.3], [-0.07, 5.02, 22.08], [-1.99, 5.98, 22.03], [-1.99, 5.98, 19.87], [0.01, 4.97, 19.82], [-4.99, 9.98, 30.83], [-3.99, 11.98, 31.05], [1.0, 6.98, 28.69], [-4.99, 9.98, 28.77], [-4.99, 9.98, 26.52], [-5.99, 7.98, 26.52], [1.01, 6.98, 24.26], [-5.0, 9.96, 24.3], [-4.95, 10.06, 22.1], [1.01, 6.98, 22.05], [1.0, 6.98, 19.96], [-4.99, 9.98, 19.87], [2.01, 8.98, 30.83], [-0.99, 2.98, 31.05], [0.0, 9.98, 28.69], [2.0, 8.98, 28.77], [2.0, 8.98, 26.52], [1.0, 6.98, 26.52], [0.01, 9.98, 24.25], [1.99, 8.99, 24.3], [2.08, 8.93, 22.1], [0.01, 9.98, 22.07], [0.0, 9.98, 19.98], [2.01, 8.98, 19.87], [-6.99, 5.99, 30.83], [-5.99, 7.98, 31.05], [-1.0, 2.98, 28.69], [-6.99, 5.98, 28.77], [-6.99, 5.98, 26.52], [-3.99, 11.98, 26.52], [-0.99, 2.98, 24.26], [-6.98, 5.99, 24.3], [-7.03, 5.9, 22.1], [-0.99, 2.98, 22.05], [-1.0, 2.99, 19.96], [-7.0, 5.98, 19.87], [-3.99, 6.99, 30.83], [-2.99, 8.98, 31.05], [-5.99, 7.98, 28.69], [-3.99, 6.98, 28.77], [-3.99, 6.98, 26.52], [-4.99, 4.98, 26.52], [-5.99, 7.98, 24.25], [-4.01, 6.99, 24.3], [-3.91, 6.94, 22.08], [-5.99, 7.98, 22.07], [-5.99, 7.98, 19.98], [-4.0, 6.99, 19.82], [-1.99, 10.98, 30.83], [-4.99, 4.98, 31.05], [-3.99, 11.98, 28.69], [-2.0, 10.98, 28.77], [-1.99, 10.98, 26.52], [-2.99, 8.98, 26.52], [-3.99, 11.98, 24.28], [-1.98, 10.97, 24.3], [-2.07, 11.02, 22.1], [-3.99, 11.98, 22.02], [-3.99, 11.98, 19.87], [-2.0, 10.98, 19.87]], "largest_force_eV_per_A": 0.063}, "run_times": ["structure search with the learned potential PET-MAD and D3 (156 atoms): 242 s on 16 vCPUs (Intel Xeon).", "r²SCAN+rVV10 relaxation of a slab in our DFT code, 5 runs (60 to 156 atoms): 31 to 1,041 s each on 16 vCPUs (AMD EPYC, Intel Xeon).", "r²SCAN+rVV10 single point of a slab in our DFT code, 5 runs (60 to 156 atoms): 38 to 512 s each on 16 vCPUs (AMD EPYC, Intel Xeon)."]}